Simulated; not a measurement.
{"fragment": "AlF", "formula": "AlF", "face": "IrAl(110)", "about": "Part of a network of reactions for the thermal atomic layer deposition of IrAl on itself. The slab was cut from the crystal at rev-vdW-DF2's lattice (a = 3.006 Å), and is 6.5 Å thick, with its lowest 50% of atoms held and Al and Ir outermost. In rev-vdW-DF2 it had the lowest surface energy, by only 1 to 3%, of 8 endings of 5 low-index faces that aren't polar, each in its smallest cell, at chemical potentials midway between those of the film's equilibria with its two neighbouring solids. In rev-vdW-DF2's tests of this slab with Cl, CO and an adatom, a finer k-mesh than the energies' moved an energy of adsorption by up to 0.04 eV (2.2%), a wider cell (where the site was the same) by 0.02 eV (1.0%), and more held layers by 0.08 eV (4.1%), where the percentages are of those energies' mean size.", "method": "Plane-wave PAW DFT. rev-vdW-DF2 made the structures and vibrations, from starts that learned potentials proposed, and r²SCAN+rVV10, optB88-vdW and RPBE are single points on those structures. optB88-vdW is close kin to rev-vdW-DF2, so their agreement shows little, and RPBE has no dispersion, so it binds large fragments too weakly. A star marks what is adsorbed. Each fragment is alone in its cell on a clean face, where a film that grows is crowded and rough. Energies are electronic, with no zero-point energy unless they say so. The slab is Al32Ir32, with its lowest 32 atoms held, in a cell of 1.02 nm² by 22.5 Å, with a dipole correction. Its k-mesh is 2×2 shifted for structures and 3×3 for energies, which are extrapolated from a Gaussian smearing of 0.2 eV. Each energy had a search for lower electronic states. rev-vdW-DF2's also tested for a magnet, and the other methods have spin only where it found one. Free molecules and solids were relaxed in rev-vdW-DF2 too, in cells and meshes of their own, and each method has one cutoff for them and the slab. Atoms count as bonded within 1.22 times the sum of their covalent radii plus 0.1 Å, and hollows of different stacking aren't told apart. Wavenumbers are with the slab held still, so by the reduced mass the stretch of a bond to one of its atoms is too low, by up to about half where that atom is much the lighter.", "search": "The learned potential PET-MAD relaxed 40 starts, which were made by docking it at random sites. It then tried 16 changes to the lowest. Another learned potential relaxed 48 more starts. DFT relaxed 2 of the proposed structures.", "known_errors": ["Against 9 binding energies of H, O and small molecules on Ru, Rh and Ir, derived from measurements, the mean absolute error was 0.33 eV (29% of the mean size) in rev-vdW-DF2, 0.49 (43%) in r²SCAN+rVV10, 0.33 (29%) in optB88-vdW and 0.29 (25%) in RPBE. In rev-vdW-DF2, all of them were too strong. RPBE's error is mostly that of NH₃ and two alkanes, which it binds too weakly or not at all. In rev-vdW-DF2, 7 differences between them of over 0.2 eV (0.61 on average) were 25% off, and 100% had the right sign. So rev-vdW-DF2 missed our pass mark (0.2 eV and 25%, with differences under 50% off and 85% right in sign). Trends between faces are barely tested. No measured case had a halogen, a precursor or a large ligand, or was on Mo or a compound.", "In all 26 whole reactions that were checked against tabulated enthalpies (of metal halides, carbonyls and RuO₄), all four methods put the way from the gaseous precursor to the film too far uphill, by a mean 1.6 to 1.9 eV a molecule (47% to 57% of the mean size). Their spread doesn't show this error, and how it's shared among the steps is unknown.", "A random 75 early fragments were searched again, about three times as hard and from another seed. In rev-vdW-DF2 that found a state over 0.1 eV lower (3% of a mean formation energy) in 6 of them, by at most 0.8 eV. The larger ones among them had had about 50 to 65 starts on PET-MAD, where later ones have 112."], "adsorption_energy_eV": {"reaction": "AlF(g) → AlF*", "rev-vdW-DF2": -3.17, "r²SCAN+rVV10": -3.78, "optB88-vdW": -3.09, "RPBE": -2.9, "range": "0.88 eV, 27% of their mean size (0.69 eV without RPBE)", "signs": "agree"}, "formation_energy_eV": {"reaction": "Al(solid) + HF(g) → AlF* + 0.5 H2(g)", "rev-vdW-DF2": -3.12, "r²SCAN+rVV10": -3.33, "optB88-vdW": -3.25, "RPBE": -2.84, "range": "0.49 eV, 16% of their mean size (0.21 eV without RPBE)", "signs": "agree"}, "desorption": {"about": "Whole, by detailed balance with an ideal gas, assuming that every collision sticks with no barrier, on 15 sites a nm². It may react sooner. The adsorbate's atoms vibrate harmonically on a rigid slab, with imaginary modes and those under 50 cm⁻¹ raised to that, which understates the entropy of what is loosely bound.", "°C": [200, 300, 400], "rev-vdW-DF2_zero_point_change_on_adsorbing_eV": 0.05, "free_energy_of_adsorption_at_10_Pa_eV": {"rev-vdW-DF2": [-1.99, -1.75, -1.52], "r²SCAN+rVV10": [-2.6, -2.36, -2.13], "optB88-vdW": [-1.9, -1.67, -1.44], "RPBE": [-1.71, -1.48, -1.24]}, "log10_rate_constant_per_s": {"rev-vdW-DF2": [-17.1, -11.4, -7.4], "r²SCAN+rVV10": [-23.6, -16.7, -11.9], "optB88-vdW": [-16.2, -10.6, -6.8], "RPBE": [-14.2, -9.0, -5.3], "range": [9.4, 7.7, 6.6], "range_without_RPBE": [7.4, 6.1, 5.1]}}, "in_rev-vdW-DF2": {"bonded": "Al to 2 Al and 2 Ir", "bonds_to_the_slab_Å": {"Al1–Ir(s)": [2.45, 2.45], "Al1–Al(s)": [2.89, 2.9]}, "own_bonds_Å": {"Al1–F2": 1.66}, "bader_charge_e": 1.13, "bader_charges_e": {"Al1": 2.01, "F2": -0.88}, "work_function_eV": {"clean": 5.22, "with_it": 5.59}, "d_band_centre_of_the_bonded_atoms_when_clean_eV": -1.69, "largest_move_of_a_slab_atom_Å": 0.13, "wavenumbers_cm-1": "62 94 182 207 255 837", "structure_Å": "Al1 0.00 0.00 1.78; F2 0.00 0.00 3.43; Al(s) -1.80 1.27 -0.10; Al(s) 1.80 -1.27 -0.10; Ir(s) 0.86 1.22 -0.16; Ir(s) -0.86 -1.22 -0.16"}, "run_times": ["a search for a fragment's poses with the learned potential PET-MAD (66 atoms): 105 s on 16 vCPUs (Intel Xeon).", "relaxations with a learned potential, and not DFT (66 atoms): 7 s on one shared H100.", "rev-vdW-DF2 relaxation of a slab, 3 runs (64 to 66 atoms): 18 to 782 s each on 16 vCPUs (AMD EPYC, Intel Xeon).", "rev-vdW-DF2 single point on a slab, with a search for lower electronic states, 3 runs (64 to 66 atoms): 18 to 173 s each on 16 vCPUs (AMD EPYC).", "r²SCAN+rVV10 single point on a slab, with a search for lower electronic states, 2 runs (64 to 66 atoms): 67 to 216 s each on 16 vCPUs (AMD EPYC, Intel Xeon).", "optB88-vdW single point on a slab, with a search for lower electronic states, 2 runs (64 to 66 atoms): 23 to 24 s each on 16 vCPUs (AMD EPYC).", "RPBE single point on a slab, with a search for lower electronic states, 2 runs (64 to 66 atoms): 18 to 87 s each on 16 vCPUs (AMD EPYC, Intel Xeon).", "rev-vdW-DF2 force constants of an adsorbate by finite differences in the DFT code (66 atoms): 99 s on 16 vCPUs (AMD EPYC)."]}